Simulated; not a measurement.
{"material": "amorphous Ti₅₇Nb₄₃ oxide", "family": "optical oxide films and glasses", "design": {"base": "Nb", "second": "Ti", "second_percent": 57, "third": null, "third_percent": 0, "fourth": null, "fourth_percent": 0}, "nominal_atomic_percent": {"Nb": 13.37, "O": 68.9, "Ti": 17.73}, "method": "One cell of this glass, which learned potentials quenched from the melt and DFT then relaxed. One cell's values scatter about the glass's. Springs kept the hot anions from pairing. So fast a quench leaves more disorder than a real glass has, and the composition may really crystallise or unmix. VASP then calculated the cells in r²SCAN+rVV10 at one k-point, without spin. A cell counts as relaxed if no force is over 0.15 eV/Å. A learned potential proposes how the ions follow a strain or a field, and directions in which it slides are pinned. That can leave one cell's modulus a fifth too high. The moduli are Voigt's averages, an upper bound. Neighbours are counted within 1.32 times the cation's usual distance to its three nearest anions, and their means are over the cations. The mean bond length averages each kind of bond's median. The formation energy is from the elements' crystals and molecules, whose runs had their own cutoff and k-meshes, with no correction. The electrons' responses are plain r²SCAN's. The spectrum is of independent electrons on a finer mesh, with the empty bands raised by HSE06's shift. Tauc's line is fitted where α is 30,000 to 200,000 per cm, and no gap is given where it ends well below the cells' lowest transitions. The index is at 633 nm, from ε∞ in a finite field, with that spectrum's dispersion.", "check_against_measurements": {"summary": "Against measurements on dense films and bulk glasses of oxides and oxynitrides, this method's mean error, and its root-mean-square error in a change, were: density 1% low and 5% (45 cases); Young's modulus 18% low and 21% (29 cases); index 1% high and 3% (34 cases); dielectric constant κ 3% low and 37% (76 cases); Tauc gap 13% low and 23% (31 cases, and 1 with no value). Over amorphous materials of all sorts, they were 1% high and 2% for 50 bond lengths, and 1% high and 13% for 53 coordination numbers. No formation energy or thermal conductivity was compared.", "properties": {"density": {"bar": "met", "least_change_taken_as_resolved": "12%"}, "Young's modulus": {"bar": "missed, with an error in a change of 21% (23% among films), against a bar of 11% and 64% for predicting no change", "least_change_taken_as_resolved": "26%"}, "refractive index": {"bar": "missed, with an error in a change of 4.1% among films, against a bar of 3.5% and 19% for predicting no change", "least_change_taken_as_resolved": "7%"}, "dielectric constant κ": {"bar": "missed, with an error in a change of 37% (45% among films), against a bar of 15% and 90% for predicting no change", "least_change_taken_as_resolved": "57%"}, "Tauc gap": {"bar": "missed, with an error in a change of 23%, against a bar of 9% and 39% for predicting no change", "least_change_taken_as_resolved": "26%"}, "mean bond length": {"bar": "missed, with an error in a change of 2.7% among films, against a bar of 2% and 22% for predicting no change", "least_change_taken_as_resolved": "4%"}, "mean coordination number": {"bar": "missed, with an error in a change of 13% (15% among films), against a bar of 10% and 69% for predicting no change", "least_change_taken_as_resolved": "17%"}}}, "atoms_in_the_cell": {"Nb": 12, "O": 66, "Ti": 18}, "density_g_per_cm3": 4.165, "mean_coordination": 5.667, "mean_bond_length_angstrom": 1.948, "formation_energy_ev_per_atom": -3.082, "static_dielectric_constant": 26.168, "refractive_index": 2.328, "tauc_gap_ev": 4.051, "electronic_dielectric_constant": 5.105, "hse06_gap_between_levels_at_gamma_ev": 4.005, "failures": ["It gave no elastic constants. They came out unstable, which this method's noise can cause."], "structure_from_the_learned_potential": {"cubic_cell_side_angstrom": 10.622, "positions_angstrom": {"Nb": [[10.569, 4.224, 3.647], [1.012, 8.701, 6.804], [9.433, 6.479, 0.77], [9.397, 6.679, 6.007], [2.02, 2.542, 10.296], [4.038, 10.144, 0.65], [7.699, 1.967, 3.386], [5.332, 4.365, 4.696], [3.938, 7.379, 2.966], [0.693, 8.708, 1.961], [3.279, 5.656, 7.097], [9.91, 1.441, 9.161]], "O": [[6.201, 0.982, 3.055], [9.834, 8.52, 3.155], [4.111, 8.604, 4.312], [6.06, 3.811, 6.389], [7.71, 8.588, 9.215], [5.696, 9.601, 7.568], [8.325, 9.974, 6.366], [9.884, 1.874, 7.099], [0.963, 6.894, 0.53], [10.408, 5.696, 2.259], [9.609, 1.088, 3.98], [5.696, 6.889, 8.882], [3.083, 6.327, 9.06], [0.348, 10.104, 5.715], [10.061, 3.6, 8.888], [1.997, 4.366, 7.663], [5.886, 5.117, 0.437], [3.357, 4.407, 5.548], [4.984, 5.936, 3.563], [5.853, 2.508, 9.885], [1.255, 4.061, 0.674], [7.959, 6.258, 7.36], [3.509, 3.685, 10.342], [0.341, 7.459, 5.383], [4.054, 8.763, 9.799], [9.81, 8.115, 7.399], [8.368, 2.286, 10.007], [0.719, 3.506, 5.341], [2.402, 7.17, 6.618], [8.686, 4.877, 0.138], [5.12, 0.225, 5.354], [6.88, 3.71, 3.854], [10.153, 5.192, 7.131], [9.401, 3.138, 2.66], [5.061, 6.118, 6.232], [3.403, 6.167, 1.053], [6.96, 1.437, 7.755], [7.944, 7.061, 1.735], [1.973, 7.515, 2.86], [4.245, 1.722, 7.696], [5.912, 10.345, 0.02], [2.605, 1.542, 5.393], [4.706, 4.593, 8.334], [6.811, 9.249, 3.498], [9.409, 5.147, 4.7], [7.073, 2.649, 1.461], [8.576, 0.746, 1.818], [10.484, 10.345, 8.461], [9.921, 8.612, 0.54], [7.262, 4.313, 8.682], [9.549, 6.754, 9.474], [7.973, 7.233, 4.889], [2.595, 9.817, 7.062], [0.863, 10.47, 2.419], [4.274, 3.084, 3.74], [7.6, 1.454, 5.239], [8.734, 0.024, 9.956], [4.838, 8.464, 1.805], [2.265, 9.142, 0.745], [1.215, 8.299, 8.806], [3.907, 0.104, 2.422], [0.297, 1.598, 0.321], [1.864, 4.791, 3.337], [1.336, 2.104, 8.628], [3.121, 1.047, 0.024], [1.222, 2.418, 3.042]], "Ti": [[8.082, 8.05, 3.299], [4.349, 5.285, 10.163], [0.481, 3.533, 7.243], [7.448, 0.971, 0.385], [9.474, 8.875, 9.244], [7.025, 3.747, 0.048], [8.972, 5.112, 8.707], [3.612, 0.533, 6.49], [10.517, 1.402, 2.308], [5.704, 2.743, 8.083], [9.526, 0.598, 5.767], [1.732, 5.505, 1.609], [5.184, 10.093, 3.617], [6.223, 5.678, 7.613], [6.751, 0.201, 6.506], [2.565, 3.04, 4.384], [5.897, 8.767, 9.1], [2.357, 7.757, 9.983]]}}, "structure_relaxed_by_dft": {"cubic_cell_side_angstrom": 10.653, "positions_angstrom": {"Nb": [[10.577, 4.251, 3.675], [1.028, 8.743, 6.849], [9.474, 6.486, 0.76], [9.431, 6.726, 6.047], [2.041, 2.556, 10.312], [4.045, 10.177, 0.65], [7.719, 1.979, 3.421], [5.324, 4.391, 4.705], [3.964, 7.399, 2.954], [0.703, 8.728, 1.957], [3.294, 5.677, 7.124], [9.936, 1.444, 9.206]], "O": [[6.216, 0.983, 3.094], [9.874, 8.508, 3.14], [4.163, 8.613, 4.308], [6.093, 3.856, 6.415], [7.733, 8.58, 9.31], [5.768, 9.599, 7.633], [8.349, 10.024, 6.421], [9.919, 1.871, 7.134], [0.976, 6.913, 0.536], [10.447, 5.701, 2.254], [9.63, 1.094, 3.998], [5.69, 6.876, 8.902], [3.084, 6.355, 9.081], [0.332, 10.131, 5.761], [10.073, 3.604, 8.914], [1.985, 4.409, 7.655], [5.901, 5.125, 0.419], [3.384, 4.399, 5.565], [5.005, 5.937, 3.562], [5.847, 2.554, 9.893], [1.28, 4.045, 0.717], [7.98, 6.292, 7.39], [3.486, 3.721, 10.272], [0.346, 7.495, 5.421], [4.07, 8.779, 9.839], [9.838, 8.152, 7.437], [8.369, 2.289, 10.043], [0.704, 3.515, 5.359], [2.41, 7.194, 6.653], [8.708, 4.883, 0.139], [5.138, 0.197, 5.401], [6.883, 3.701, 3.883], [10.149, 5.197, 7.142], [9.415, 3.148, 2.695], [5.074, 6.137, 6.227], [3.411, 6.146, 1.048], [6.993, 1.463, 7.796], [7.98, 7.071, 1.718], [1.999, 7.537, 2.85], [4.27, 1.743, 7.678], [5.916, 10.392, 0.038], [2.603, 1.551, 5.385], [4.716, 4.628, 8.335], [6.845, 9.265, 3.482], [9.436, 5.195, 4.713], [7.061, 2.642, 1.47], [8.604, 0.763, 1.837], [10.525, 10.378, 8.51], [9.963, 8.635, 0.528], [7.281, 4.335, 8.708], [9.607, 6.749, 9.498], [8.026, 7.286, 4.899], [2.609, 9.859, 7.072], [0.845, 10.496, 2.427], [4.278, 3.094, 3.736], [7.605, 1.458, 5.271], [8.748, 0.028, 9.98], [4.848, 8.455, 1.76], [2.263, 9.185, 0.735], [1.221, 8.338, 8.84], [3.933, 0.062, 2.433], [0.287, 1.614, 0.308], [1.859, 4.806, 3.368], [1.347, 2.133, 8.64], [3.128, 1.06, 0.039], [1.216, 2.428, 3.058]], "Ti": [[8.115, 8.06, 3.285], [4.378, 5.323, 10.163], [0.467, 3.548, 7.259], [7.48, 0.964, 0.398], [9.506, 8.901, 9.284], [7.048, 3.747, 0.063], [8.99, 5.117, 8.729], [3.608, 0.562, 6.479], [10.551, 1.41, 2.318], [5.725, 2.767, 8.093], [9.552, 0.609, 5.792], [1.741, 5.508, 1.625], [5.228, 10.126, 3.642], [6.254, 5.687, 7.595], [6.768, 0.213, 6.56], [2.571, 3.072, 4.38], [5.924, 8.748, 9.152], [2.366, 7.783, 10.018]]}}, "run_times": ["melt and quench on the learned potential PET-MAD-S 1.6 (with VASP's single points, to correct its pressure), 6 runs (96 to 103 atoms): 5,205 to 5,904 s each on 4 vCPUs (AMD EPYC).", "r²SCAN+rVV10 relaxation in VASP, 6 runs (96 to 103 atoms): 437 to 1,441 s each on 16 vCPUs (AMD EPYC, Intel Xeon).", "r²SCAN response to a field in VASP, 4 runs (96 to 103 atoms): 1,576 to 2,802 s each on 16 vCPUs (AMD EPYC, Intel Xeon).", "r²SCAN+rVV10 force constants in VASP, 4 runs (96 to 103 atoms): 619 to 1,651 s each on 16 vCPUs (AMD EPYC, Intel Xeon).", "r²SCAN+rVV10 elastic constants in VASP, 5 runs (103 atoms): 1,748 to 3,367 s each on 16 vCPUs (AMD EPYC).", "HSE06 levels in VASP, 4 runs (96 to 103 atoms): 172 to 397 s each on 16 vCPUs (AMD EPYC, Intel Xeon).", "r²SCAN optical spectrum in VASP, 4 runs (96 to 103 atoms): 699 to 1,243 s each on 16 vCPUs (AMD EPYC, Intel Xeon).", "r²SCAN+rVV10 elastic constants in VASP, with no result: 960 s on 16 vCPUs (AMD EPYC)."]}